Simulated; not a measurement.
{"formula": "Pb3O2(SeO3)", "space_group": "Cmc2_1", "property": "Seebeck coefficient against doping and temperature", "of": {"carriers": "electrons"}, "method": {"name": "Boltzmann equation at a constant relaxation time, on r²SCAN's bands with spin–orbit coupling and without rVV10", "program": "The DFT code and BoltzTraP2 26.3.1", "known_error": "In our only tests with gaps over 1 eV in r²SCAN, on three oxides and TiCoSb, whose gaps reach 2.2 eV, it fell short of all 14 measured coefficients, typically by a third."}, "notes": ["BoltzTraP2 interpolated the bands from 163 k-points that symmetry leaves distinct, and misses further points near the edges by about 1 meV.", "Each mass is that of one parabolic band with as many electrons and the same conductivity or Seebeck coefficient.", "The values without an axis are for grains of all orientations side by side.", "While one sign of carrier conducts, the coefficient depends on how the relaxation time changes with energy, and not on its length. The second set of values has scattering in proportion to the density of states, which in doped crystals missed measurements by more, nearly always falling short, and sometimes had the wrong sign.", "Doping only moves the Fermi level in the static crystal's bands, which is crude at 10²¹ per cm³. Phonon drag and polarons are left out, and whether the crystal can be so doped or so heated isn't calculated.", "The remaining notes are on the crystal's structure and ground state.", "The gap in r²SCAN+rVV10 is typically 20 to 30% too narrow, by our tests.", "With spin–orbit coupling a gap in r²SCAN+rVV10 is usually too narrow, so it needn't be nearer the real one than the gap without."], "values": {"net_doping_per_cm3": [1e+18, 1e+19, 1e+20, 1e+21], "seebeck_coefficient_microvolt_per_K": {"300 K": [-436, -248, -125, -69], "600 K": [-607, -412, -240, -116], "900 K": [-700, -502, -312, -149]}, "seebeck_coefficient_with_scattering_by_density_of_states_microvolt_per_K": {"300 K": [-358, -169, -9, -13], "600 K": [-476, -280, -99, -13], "900 K": [-561, -363, -173, -39]}, "seebeck_coefficient_by_axis_microvolt_per_K": {"a": {"300 K": [-435, -246, -117, -67], "600 K": [-600, -405, -233, -115], "900 K": [-695, -497, -308, -149]}, "b": {"300 K": [-442, -256, -149, -65], "600 K": [-626, -430, -255, -108], "900 K": [-704, -506, -314, -138]}, "c": {"300 K": [-432, -243, -110, -78], "600 K": [-596, -402, -231, -126], "900 K": [-700, -502, -314, -160]}}, "conductivity_over_relaxation_time_1e18_per_ohm_m_s": {"300 K": [0.043, 0.42, 3.1, 17], "600 K": [0.026, 0.26, 2.3, 16], "900 K": [0.018, 0.18, 1.7, 14]}, "conductivity_over_relaxation_time_by_axis_1e18_per_ohm_m_s": {"a": {"300 K": [0.045, 0.43, 3.2, 16], "600 K": [0.026, 0.26, 2.3, 14], "900 K": [0.018, 0.18, 1.7, 13]}, "b": {"300 K": [0.037, 0.36, 2.9, 21], "600 K": [0.026, 0.26, 2.4, 18], "900 K": [0.019, 0.19, 1.8, 15]}, "c": {"300 K": [0.047, 0.46, 3.3, 15], "600 K": [0.027, 0.26, 2.3, 15], "900 K": [0.018, 0.18, 1.7, 13]}}, "fermi_level_above_the_conduction_band_bottom_eV": {"300 K": [-0.06, 0.0, 0.09, 0.23], "600 K": [-0.21, -0.1, 0.03, 0.2], "900 K": [-0.41, -0.23, -0.05, 0.17]}, "conductivity_mass_in_electron_masses": {"300 K": [0.65, 0.68, 0.9, 1.6], "600 K": [1.1, 1.1, 1.2, 1.8], "900 K": [1.5, 1.5, 1.6, 2.1]}, "seebeck_mass_in_electron_masses": {"300 K": [0.64, 0.67, 1.0, 2.4], "600 K": [1.2, 1.2, 1.5, 2.2], "900 K": [1.6, 1.7, 1.7, 2.0]}, "highest_power_factor_over_relaxation_time_1e10_W_per_m_K2_s": {"300 K": 8.3, "600 K": 21, "900 K": 30}, "doping_at_that_power_factor_per_cm3": {"300 K": 9e+20, "600 K": 8e+20, "900 K": 8e+20}, "seebeck_coefficient_at_that_power_factor_microvolt_per_K": {"300 K": -73, "600 K": -130, "900 K": -162}, "with_a_coefficient_of_at_least_100_microvolt_per_K": {"highest_power_factor_over_relaxation_time_1e10_W_per_m_K2_s": {"300 K": 6.8}, "doping_at_that_power_factor_per_cm3": {"300 K": 3e+20}, "seebeck_coefficient_at_that_power_factor_microvolt_per_K": {"300 K": -101}}, "gap_of_these_bands_eV": 2.81}, "structure": {"cell": {"a": 10.523, "b": 10.64, "c": 5.728}, "sites": [["Pb", "4a", 0, 0.1182, 0], ["Pb", "8b", 0.2469, 0.1146, 0.4993], ["Se", "4a", 0, 0.3721, 0.5542], ["O", "4a", 0, 0.2198, 0.4664], ["O", "8b", 0.1284, 0.4308, 0.4063], ["O", "8b", 0.134, 0.0026, 0.2364]], "relaxed_in": "r²SCAN+rVV10", "starting_structure": "a measured one from the Crystallography Open Database"}, "ground_state": {"method": "r²SCAN+rVV10", "program": "dft", "energy_above_hull_meV_per_atom": 0, "magnetic_order": "none"}, "notes_on_the_results": {"notes": ["The bands have a gap of 2.81 eV, against a gap of 3.04 eV without spin–orbit coupling.", "Within 0.3 eV of their bottom, the conduction bands have minima at Γ (one valley), at a point near k = (0.17, 0, 0.28) (4 valleys, in one spin–orbit branch, 0.12 eV higher), at a point near k = (0.12, 0, 0.1) (one valley, in one spin–orbit branch, 0.19 eV higher), at Γ (one valley, in one spin–orbit branch, 0.20 eV higher) and further off at other points. Here k is in the reciprocal axes of the conventional cell. Valleys with a barrier of under 15 meV between them count as one. Where the coupling parts the spins, a valley that is named for a point may lie beside it.", "The highest power factor is sought among the dopings of 10¹⁷ to 10²¹ per cm³ that give the coefficient the carriers' own sign, and leave the Fermi level within 0.5 eV of the gap. At 300 K its coefficient is under 100 μV/K in size, so the carriers' own conduction of heat would leave a poor thermoelectric."]}, "run_times": {"this_property": ["r²SCAN single point, 2 runs (18 atoms): 18 s (36 k-points) and 44 s (128 k-points) on 4 vCPUs (AMD EPYC).", "r²SCAN single point with band energies (18 atoms, 36 k-points, bands at 53 k-points): 13 s on 16 vCPUs (AMD EPYC).", "r²SCAN single point with band energies, 2 runs (18 atoms, 36 k-points): 28 s (bands at 11 k-points) and 31 s (bands at 15 k-points) on 4 vCPUs (AMD EPYC).", "r²SCAN+SOC single point with band energies, 3 runs (18 atoms, 36 k-points): from 27 s (bands at 33 k-points) to 80 s (bands at 129 k-points) on 16 vCPUs (AMD EPYC), summing to 2.3 min.", "BoltzTraP2, band interpolation and Boltzmann transport (18 atoms, 24 bands, 163 irreducible k-points): 6 s on 4 vCPUs (AMD EPYC).", "BoltzTraP2, band interpolation and search for valleys (18 atoms, 24 bands, 163 irreducible k-points): 2 s on 4 vCPUs (AMD EPYC).", "Together these used 49 vCPU-minutes."]}}